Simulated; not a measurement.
{"material": "amorphous Ge₄₈Ag₁₃Te₂₆Se₁₃", "family": "infrared chalcogenide glasses", "design": {"base": "Ge", "second": "Se", "second_percent": 13, "third": "Te", "third_percent": 26, "fourth": "Ag", "fourth_percent": 13}, "nominal_atomic_percent": {"Ag": 13.0, "Ge": 48.0, "Se": 13.0, "Te": 26.0}, "method": "One cell of this glass, which learned potentials quenched from the melt and DFT then relaxed. One cell's values scatter about the glass's. The melts were cooled under a load, which was chosen to bring six trial glasses near their measured densities. So fast a quench leaves more disorder than a real glass has, and the composition may really crystallise or unmix. VASP then calculated the cells in r²SCAN+rVV10 at one k-point, without spin. A cell counts as relaxed if no force is over 0.15 eV/Å. A learned potential proposes how the ions follow a strain or a field, and directions in which it slides are pinned. That can leave one cell's modulus a fifth too high. The moduli are Voigt's averages, an upper bound. Neighbours are counted within 0.4 Å of the sum of their covalent radii but not across four-membered rings, and their means are over the atoms. The mean bond length averages each kind of bond's median. The formation energy is from the elements' crystals and molecules, whose runs had their own cutoff and k-meshes, with no correction. The electrons' responses are plain r²SCAN's. The spectrum is of independent electrons on a finer mesh, with the empty bands raised by HSE06's shift. Tauc's line is fitted where α is 100,000 to 400,000 per cm. The index is at 1550 nm, from that spectrum alone. The index leaves out the defects' absorption, below the Tauc gap or under 0.25 eV in r²SCAN. A nearly gapless cell's index can be a fifth from the others'.", "check_against_measurements": {"summary": "Against measurements on chalcogenide films and glasses, this method's mean error, and its root-mean-square error in a change, were: density 3% low and 4% (32 cases, and 1 with no value); Young's modulus 14% low and 20% (32 cases); index 7% high and 11% (18 cases); dielectric constant κ 4% high and 24% (8 cases, and 2 with no value); Tauc gap 22% low and 29% (27 cases). Over amorphous materials of all sorts, they were 1% high and 2% for 50 bond lengths, and 1% high and 13% for 53 coordination numbers. Between like materials the Tauc gap did no better than predicting no change. There were too few cases to judge dielectric constant κ. No formation energy or thermal conductivity was compared.", "properties": {"density": {"bar": "met", "least_change_taken_as_resolved": "10%"}, "Young's modulus": {"bar": "missed, with an error in a change of 20%, against a bar of 13% and 44% for predicting no change", "least_change_taken_as_resolved": "22%"}, "refractive index": {"bar": "missed, with an error in a change of 11%, against a bar of 3.5% and 22% for predicting no change", "least_change_taken_as_resolved": "13%"}, "mean bond length": {"bar": "missed, with an error in a change of 2.7% among films, against a bar of 2% and 22% for predicting no change", "least_change_taken_as_resolved": "4%"}, "mean coordination number": {"bar": "missed, with an error in a change of 13% (15% among films), against a bar of 10% and 69% for predicting no change", "least_change_taken_as_resolved": "17%"}}, "failed": {"Tauc gap, between like materials": "an error in a change of 29%, against a bar of 9% and 24% for predicting no change"}}, "atoms_in_the_cell": {"Ag": 12, "Ge": 46, "Se": 13, "Te": 25}, "density_g_per_cm3": 5.799, "youngs_modulus_gpa": 42.481, "mean_coordination": 3.729, "mean_bond_length_angstrom": 2.651, "formation_energy_ev_per_atom": 0.034, "refractive_index": 4.616, "bulk_modulus_gpa": 31.493, "shear_modulus_gpa": 16.657, "hse06_gap_between_levels_at_gamma_ev": 0.472, "failures": ["It gave no response to a field. Its gap in r²SCAN is under 0.25 eV, which is too narrow for a finite field."], "structure_from_the_learned_potential": {"cubic_cell_side_angstrom": 13.57, "positions_angstrom": {"Ag": [[11.618, 4.151, 1.096], [1.427, 8.847, 1.25], [0.226, 0.104, 9.404], [2.201, 9.92, 10.519], [2.883, 12.569, 8.841], [8.388, 2.799, 4.426], [6.644, 5.319, 5.022], [5.517, 11.693, 9.322], [10.155, 13.175, 8.925], [12.943, 0.324, 6.54], [3.083, 12.585, 3.583], [6.071, 11.354, 6.342]], "Ge": [[9.122, 6.383, 12.93], [5.328, 13.502, 2.985], [5.109, 8.507, 12.699], [9.545, 1.965, 2.266], [13.029, 2.129, 13.398], [3.016, 3.542, 12.95], [7.632, 7.209, 9.298], [0.18, 12.311, 13.36], [10.863, 3.01, 6.469], [9.239, 5.669, 10.47], [3.247, 4.039, 2.779], [8.841, 3.401, 9.576], [10.233, 10.791, 4.596], [8.318, 0.464, 12.553], [6.073, 12.843, 12.987], [5.345, 10.558, 0.629], [4.05, 5.727, 11.383], [4.886, 7.755, 3.904], [7.496, 1.59, 10.492], [10.878, 8.635, 7.749], [4.85, 5.883, 2.109], [3.552, 1.882, 11.144], [12.903, 6.362, 5.15], [5.744, 1.841, 7.7], [13.475, 8.535, 6.486], [10.921, 7.687, 1.751], [11.604, 5.823, 9.637], [12.016, 1.658, 2.165], [7.334, 8.074, 3.179], [8.51, 12.237, 5.6], [12.771, 12.828, 2.043], [1.818, 6.185, 6.031], [10.736, 11.455, 2.203], [7.419, 12.211, 3.318], [8.677, 6.281, 1.974], [7.35, 9.186, 6.531], [0.1, 4.17, 9.37], [12.707, 0.273, 11.714], [0.252, 2.628, 3.533], [12.473, 10.611, 5.704], [5.463, 7.687, 10.413], [2.427, 1.576, 2.923], [4.31, 13.111, 11.148], [0.615, 8.711, 8.903], [3.774, 1.216, 6.095], [10.716, 9.723, 0.454]], "Se": [[9.174, 8.536, 4.852], [8.62, 9.384, 8.698], [5.492, 2.953, 10.086], [11.559, 6.403, 13.33], [5.769, 6.22, 13.379], [1.78, 1.436, 0.509], [7.521, 10.144, 1.88], [11.957, 8.246, 9.974], [6.818, 4.574, 2.575], [5.917, 1.525, 4.682], [3.73, 12.305, 6.329], [9.005, 13.086, 1.654], [6.574, 6.951, 7.057]], "Te": [[13.046, 9.847, 12.827], [5.568, 1.421, 0.85], [7.42, 13.422, 8.487], [3.793, 4.545, 5.386], [10.325, 4.858, 3.531], [3.671, 9.891, 2.595], [10.588, 5.963, 7.185], [0.546, 4.304, 12.082], [13.004, 8.429, 3.12], [0.793, 4.997, 2.531], [2.695, 11.634, 12.644], [11.136, 2.262, 9.104], [12.34, 11.679, 8.178], [8.811, 8.993, 12.356], [0.451, 12.342, 4.301], [1.886, 6.234, 8.764], [4.356, 9.336, 8.776], [2.413, 8.738, 5.677], [7.668, 3.561, 7.149], [10.325, 0.569, 5.099], [10.347, 12.547, 11.696], [2.175, 1.882, 8.907], [2.567, 7.722, 12.477], [0.051, 2.978, 6.121], [9.233, 2.841, 13.246]]}}, "structure_relaxed_by_dft": {"cubic_cell_side_angstrom": 13.635, "positions_angstrom": {"Ag": [[11.619, 4.313, 1.342], [1.388, 9.033, 1.358], [0.254, 0.025, 9.295], [2.262, 9.852, 10.764], [3.163, 13.003, 8.721], [8.338, 2.744, 4.301], [6.747, 5.182, 5.113], [5.591, 11.801, 9.555], [10.167, 13.224, 8.948], [12.918, 0.353, 6.54], [3.05, 12.501, 3.542], [6.146, 11.565, 6.422]], "Ge": [[9.132, 6.393, 13.056], [5.316, 13.435, 2.938], [5.219, 8.39, 12.746], [9.581, 1.915, 2.171], [13.217, 1.982, 13.473], [2.948, 3.652, 13.161], [7.607, 7.211, 9.317], [0.148, 12.263, 13.362], [10.789, 2.982, 6.567], [9.288, 5.744, 10.535], [3.235, 4.151, 2.753], [8.892, 3.43, 9.723], [10.3, 10.807, 4.536], [8.38, 0.397, 12.601], [6.06, 12.85, 12.871], [5.546, 10.497, 0.568], [3.767, 5.787, 11.06], [4.838, 7.78, 3.882], [7.458, 1.628, 10.578], [10.85, 8.82, 7.719], [4.886, 5.946, 2.064], [3.48, 2.088, 11.261], [13.112, 6.349, 5.275], [5.751, 1.888, 7.689], [0.075, 8.581, 6.57], [10.97, 7.663, 1.816], [11.644, 5.981, 9.646], [12.119, 1.668, 2.119], [7.325, 8.053, 3.228], [8.63, 12.222, 5.671], [12.82, 12.883, 1.97], [1.978, 6.194, 6.139], [10.814, 11.483, 2.148], [7.484, 12.253, 3.372], [8.689, 6.218, 2.089], [7.223, 9.245, 6.585], [0.022, 4.252, 9.526], [12.841, 0.18, 11.663], [0.302, 2.613, 3.547], [12.611, 10.577, 5.55], [5.423, 7.648, 10.418], [2.592, 1.642, 3.055], [4.081, 13.316, 11.139], [0.581, 9.035, 9.016], [3.721, 1.277, 5.964], [10.797, 9.68, 0.482]], "Se": [[9.156, 8.568, 4.865], [8.525, 9.433, 8.747], [5.497, 3.018, 10.092], [11.579, 6.391, 13.391], [5.902, 6.186, 13.478], [1.961, 1.446, 0.551], [7.607, 10.144, 1.965], [11.93, 8.437, 9.951], [6.818, 4.553, 2.59], [5.919, 1.48, 4.603], [3.734, 12.392, 6.271], [9.045, 13.047, 1.621], [6.567, 6.941, 7.1]], "Te": [[13.163, 9.769, 12.947], [5.661, 1.352, 0.805], [7.423, 13.516, 8.54], [3.888, 4.532, 5.404], [10.279, 4.812, 3.733], [3.788, 9.896, 2.49], [10.663, 6.103, 7.163], [0.407, 4.29, 12.292], [13.067, 8.458, 3.228], [0.718, 5.056, 2.598], [2.693, 11.746, 12.749], [11.204, 2.275, 9.216], [12.314, 11.749, 8.077], [8.914, 9.05, 12.4], [0.415, 12.483, 4.26], [1.852, 6.374, 8.96], [4.393, 9.49, 8.925], [2.618, 8.748, 5.732], [7.864, 3.484, 7.164], [10.276, 0.619, 5.088], [10.408, 12.576, 11.725], [2.101, 1.991, 9.0], [2.638, 7.705, 12.667], [13.613, 2.972, 6.134], [9.436, 2.78, 13.165]]}}, "run_times": ["melt and quench on the learned potential PET-MAD-S 1.6 (with VASP's single points, to correct its pressure), 6 runs (96 to 104 atoms): 5,100 to 8,414 s each on 4 vCPUs (AMD EPYC).", "r²SCAN+rVV10 relaxation in VASP, 6 runs (96 to 104 atoms): 728 to 2,753 s each on 16 vCPUs (AMD EPYC, Intel Xeon).", "r²SCAN response to a field in VASP, with no result, 3 runs: 94 to 131 s each on 16 vCPUs (AMD EPYC).", "r²SCAN+rVV10 elastic constants in VASP, 6 runs (96 to 104 atoms): 672 to 1,789 s each on 16 vCPUs (AMD EPYC).", "HSE06 levels in VASP, 4 runs (96 to 104 atoms): 207 to 352 s each on 16 vCPUs (AMD EPYC).", "r²SCAN optical spectrum in VASP, 4 runs (96 to 104 atoms): 402 to 673 s each on 16 vCPUs (AMD EPYC).", "r²SCAN response to a field in VASP (96 atoms): 4,185 s on 16 vCPUs (Intel Xeon).", "r²SCAN+rVV10 force constants in VASP (96 atoms): 852 s on 16 vCPUs (AMD EPYC)."]}